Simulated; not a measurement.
{"material": "amorphous Ni₅₀W₂₈B₂₂", "nominal_atomic_percent": {"B": 22.0, "Ni": 50.0, "W": 28.0}, "how_its_cells_were_made": "The learned potential PET-MAD-S 1.6 cooled 6 melts of about 100 atoms (starting temperature 4000 to 4200 K) at 110 to 120 K/ps, with its pressure corrected to DFT's, to 45% of their starting temperature, and then to 300 K in a few ps. VASP, in r²SCAN at one k-point, without spin, then relaxed each glass's atoms and volume at 0 K. So fast a quench leaves more disorder than a real glass has, and the composition may really crystallise or unmix.", "cell": "Number 1 of 6. One cell's values scatter about the glass's.", "atoms_in_the_cell": {"B": 22, "Ni": 50, "W": 28}, "structure": {"method": "A learned potential's quench, relaxed in r²SCAN by VASP.", "cubic_cell_side_angstrom": 10.332, "positions_angstrom": {"B": [[3.17, 5.05, 6.09], [6.48, 2.66, 7.61], [9.35, 2.91, 6.26], [1.0, 2.58, 8.96], [4.76, 1.31, 0.68], [7.29, 5.92, 7.08], [6.12, 5.76, 0.35], [6.94, 9.37, 2.72], [8.29, 0.56, 8.63], [2.0, 1.81, 6.26], [1.23, 1.85, 3.29], [2.04, 8.18, 7.23], [1.2, 0.91, 9.76], [3.95, 3.82, 2.55], [0.9, 5.01, 3.07], [6.38, 2.33, 5.72], [4.02, 3.82, 9.14], [6.07, 6.65, 5.75], [8.31, 5.01, 8.31], [9.81, 9.39, 1.83], [1.64, 6.34, 9.92], [8.63, 9.93, 7.15]], "Ni": [[2.82, 5.51, 2.56], [5.74, 0.03, 9.96], [3.32, 3.27, 7.33], [8.05, 1.53, 6.63], [0.9, 5.29, 1.05], [0.05, 8.73, 6.74], [7.65, 4.01, 6.51], [2.6, 1.3, 8.28], [7.64, 5.91, 4.66], [10.12, 5.26, 9.2], [5.42, 2.93, 3.9], [5.24, 3.97, 6.19], [6.06, 0.75, 7.39], [4.01, 5.48, 7.88], [4.81, 2.03, 8.93], [5.71, 9.03, 6.17], [10.01, 7.02, 5.01], [7.02, 9.21, 8.31], [0.83, 9.3, 0.48], [9.39, 6.05, 7.01], [2.74, 7.61, 0.98], [6.31, 1.14, 2.0], [0.33, 10.2, 3.44], [1.94, 3.38, 2.23], [1.87, 5.89, 4.69], [0.53, 7.4, 8.72], [0.14, 3.14, 0.34], [3.01, 7.37, 8.85], [9.36, 9.17, 8.96], [2.41, 10.07, 6.53], [6.08, 7.88, 4.06], [9.24, 5.64, 2.63], [2.23, 0.72, 4.48], [9.47, 0.93, 10.27], [3.47, 7.57, 3.49], [8.52, 0.51, 2.7], [2.45, 9.56, 2.54], [10.05, 3.07, 2.79], [6.97, 4.45, 2.73], [4.1, 9.61, 4.5], [5.75, 7.15, 7.68], [1.57, 9.49, 8.63], [1.98, 4.46, 9.09], [4.98, 6.48, 2.09], [9.04, 10.26, 5.19], [7.13, 1.96, 9.63], [1.61, 6.22, 6.99], [1.15, 1.13, 1.49], [0.22, 1.94, 5.0], [8.17, 2.58, 1.43]], "W": [[8.17, 4.73, 0.4], [7.24, 7.02, 1.84], [2.76, 3.33, 4.66], [7.81, 6.98, 9.18], [8.72, 8.38, 3.53], [8.02, 2.62, 4.18], [6.52, 0.36, 4.48], [4.27, 1.4, 5.86], [4.27, 9.46, 8.11], [4.91, 9.22, 1.97], [5.27, 7.81, 10.07], [1.63, 8.55, 4.88], [2.84, 2.52, 0.2], [3.79, 5.41, 0.28], [4.69, 5.47, 4.31], [5.54, 3.42, 0.9], [3.76, 1.48, 2.69], [9.89, 4.57, 4.83], [9.66, 7.31, 0.63], [9.07, 2.96, 8.57], [0.13, 0.96, 7.51], [3.19, 10.12, 0.15], [0.94, 3.78, 6.85], [3.82, 7.34, 6.03], [0.87, 7.47, 2.68], [7.76, 9.33, 0.64], [7.94, 8.0, 6.23], [6.17, 4.5, 8.74]]}}, "density": {"method": "The volume that VASP's r²SCAN gave after the learned potential's quench.", "known_error": "Against 31 measured amorphous metals it was 3% high on average, and its root-mean-square error in a change was 9%.", "g_per_cm3": 12.5}, "resistivity": {"method": "Calculated by the Kubo–Greenwood formula, in r²SCAN without spin, by our plane-wave PAW DFT code, at 500 eV on a shifted 3×3×3 mesh. The formula's delta function is broadened to a half-width of 0.1 eV at 1/e of its height. The conductivity is averaged over the axes. The structure is VASP's relaxed one, with no thermal motion, so the temperature enters only by the Fermi function. Spin–orbit coupling, localisation beyond the cell, and a real sample's impurities, voids and surfaces are left out.", "known_error": "It narrowly missed our bar on 93 measured amorphous metals with under 40% of Mn, Fe and Co. It was about 10% low on average, and the root-mean-square error of the logarithm was 26% (32% among films), against 53% for one constant. By a split made afterwards, the 71 that are based on transition metals give 21% against 28%, with 83% of clearly different pairs in the right order, where our bar is 85%. All ten that measure over 300 µΩ cm came out at 0.4 to 0.7 of that. Only one of the 93 held nitrogen, and none was a boride or phosphide of an early transition metal.", "at_300_k_microohm_cm": 142.0, "at_other_broadenings_microohm_cm": {"0.05 eV": 141.0, "0.2 eV": 148.0, "0.4 eV": 150.0}, "notes_on_the_results": {"cautions": ["Among the checked alloys that were calculated at 100 to 200 µΩ cm, one constant did as well as this method (22%), so a small difference from another such alloy may not be real."]}}, "density_of_states": {"method": "Our sums over the same levels, in r²SCAN without spin, by our plane-wave PAW DFT code, each broadened by exp(−x²/s²) with s = 0.15 eV, and counting both spins.", "known_error": "It wasn't checked against measurements. A measured Sommerfeld coefficient is larger than the bare one, by the electrons' coupling to vibrations and spins.", "at_the_fermi_level_per_ev_and_atom": 0.68}, "run_times": ["r²SCAN ground state and Kubo–Greenwood sums in our DFT code (100 atoms): 159 s on 16 vCPUs (AMD EPYC)."]}